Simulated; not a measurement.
{"formula": "CaGeS2", "space_group": "Pmn2_1", "property": "effective masses", "method": {"name": "r²SCAN without spin–orbit coupling or phonons, as the bare bands' conductivity masses, averaged over each edge's carriers at 300 K", "program": "The DFT code and BoltzTraP2 26.3.1", "known_error": "In our tests against HSE06 with spin–orbit coupling, r²SCAN's mean masses were 8% off for the electrons of 12 semiconductors and 13% off for the holes of nine, which were mostly too light."}, "notes": ["A carrier's mass is the harmonic mean over directions.", "The distance to the next band is the least at one k-point, among the states within 0.1 eV of the edge.", "Coordinates of k are in the reciprocal axes of the conventional cell.", "The remaining notes are on the crystal's structure and ground state.", "The gap in r²SCAN is typically 20 to 30% too narrow, by our tests."], "structure": {"cell": {"a": 3.887, "b": 11.238, "c": 4.052}, "sites": [["Ca", "2a", 0, 0.1291, 0], ["Ge", "2a", 0, 0.6233, 0.017], ["S", "2a", 0, 0.3813, 0.91], ["S", "2a", 0, 0.873, 0.0028]], "relaxed_in": "r²SCAN", "starting_structure": "a calculated one from the Open Quantum Materials Database"}, "values": {"electron_mass_mₑ": 0.43, "electron_masses_by_direction_mₑ": {"along c": 0.22, "along a": 0.44, "along b": 31}, "electron_density_of_states_mass_mₑ": 2.0, "effective_density_of_conduction_states_at_300_K_per_cm3": 7.1e+19, "conduction_bottom_at": "near k = (0, 0.46, 0.45)", "distance_to_the_next_conduction_band_eV": 0.0, "hole_mass_mₑ": 0.47, "hole_masses_by_direction_mₑ": {"along c": 0.24, "along a": 0.45, "along b": 14}, "hole_density_of_states_mass_mₑ": 1.4, "effective_density_of_valence_states_at_300_K_per_cm3": 4.4e+19, "valence_top_at": "near k = (0, 0.46, 0.45)", "distance_to_the_next_valence_band_eV": 0.06}, "ground_state": {"method": "r²SCAN", "program": "dft", "energy_above_hull_meV_per_atom": 121, "magnetic_order": "none"}, "run_times": {"this_property": ["r²SCAN single point with band energies, 2 runs (8 atoms, 50 k-points): 9 s (bands at 2 k-points) and 16 s (bands at 70 k-points) on 4 vCPUs (AMD EPYC).", "r²SCAN single point with band energies, 5 runs (8 atoms, 50 k-points): from 9 s (bands at 260 k-points) to 16 s (bands at 320 k-points) on 16 vCPUs (AMD EPYC), summing to 61 s.", "BoltzTraP2, band interpolation and Boltzmann transport (8 atoms, 4 bands, 751 irreducible k-points): 31 s on 4 vCPUs (AMD EPYC).", "Together these used 20 vCPU-minutes."]}}